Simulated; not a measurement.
{"formula": "Sr2Ni3Sn2", "space_group": "Pmma", "property": "Mössbauer parameters", "of": {"nucleus": "119Sn"}, "method": {"name": "r²SCAN", "program": "dft", "known_error": "In our tests its isomer shifts missed 27 measured ones by 0.12 mm/s on average, and its splittings were typically a quarter off, and too large for tin(II)."}, "notes": ["The parameters are for atoms at rest. Velocities are for the γ ray of 23.87 keV. The splitting has the sign of eQVzz, for the excited level's tabulated quadrupole moment Q of −132 mb (Stone, IAEA, INDC(NDS)-0833, 2021). A site's number counts its element's sites in the structure's order.", "The hyperfine field rests on the calculated magnetic order, leaves out its orbital and dipolar parts, and isn't given as a value. At Sb in Pd₂MnSb it was 15% too large (Phys. Rev. C 13, OSTI 7362589).", "The isomer shift is against CaSnO₃ or SnO₂, from the density at the nucleus by a straight line that is fitted to the measured shifts of 27 sites. How well it ranks similar crystals hasn't been tested.", "Spin–orbit coupling is left out, which can move the gradients at and beside Sn. In our tests it moved some heavy elements' by next to nothing, and Bi's in Bi₂Se₃ by over half.", "Where the asymmetry is near 1, the signs and Vzz's axis say little."], "caution": "Some of these results are doubtful; see the notes after them.", "structure": {"cell": {"a": 9.673, "b": 4.312, "c": 7.587}, "sites": [["Sr", "2a", 0, 0, 0], ["Sr", "2f", 0.25, 0.5, 0.3327], ["Ni", "2e", 0.25, 0, 0.6707], ["Ni", "4j", 0.0768, 0.5, 0.6419], ["Sn", "2c", 0, 0, 0.5], ["Sn", "2f", 0.25, 0.5, 0.8836]], "relaxed_in": "r²SCAN", "starting_structure": "a guess, made by putting other elements into a structure that a learned potential had relaxed, and scaling its cell"}, "values": {"sites": {"Sn1": {"isomer_shift_mm_per_s": 1.61, "quadrupole_splitting_mm_per_s": 1.6, "Vzz_1e21_V_per_m2": -17.2, "asymmetry": 0.88, "Vzz_axis": "along b", "contact_hyperfine_field_T": null}, "Sn2": {"isomer_shift_mm_per_s": 1.8, "quadrupole_splitting_mm_per_s": -1.17, "Vzz_1e21_V_per_m2": 14.0, "asymmetry": 0.23, "Vzz_axis": "along b", "contact_hyperfine_field_T": null}}, "mean_isomer_shift_mm_per_s": 1.7}, "ground_state": {"method": "r²SCAN", "program": "dft", "energy_above_hull_meV_per_atom": 97, "magnetic_order": "ferromagnetic", "kind_of_order_is_decided_in_this_method": false}, "notes_on_the_results": {"notes": ["The run for the nuclei lost most of the crystal's weak moments, so its values aren't those of the magnetic state.", "At Sn1 the calculation gives a contact hyperfine field of zero.", "At Sn2 the calculation gives a contact hyperfine field of zero.", "By Löwdin's projections, Sn1's valence shell holds 1.35 s and 3.20 p electrons, of which the p orbital along the axis of Vzz holds 1.12 electrons, and the two across it 1.04 each on average; Sn2's valence shell holds 1.36 s and 3.28 p electrons, of which the p orbital along the axis of Vzz holds 1.01 electrons, and the two across it 1.14 each on average. These counts move charge from anions to cations, so they compare only between sites with like neighbours, and to about 0.03 electron. In our tests an imbalance of under 0.2 electron followed the gradient poorly. In a few test crystals an s electron was worth about +3.6 mm/s of shift, and a p electron −0.4.", "The remaining notes are on the crystal's structure and ground state.", "The magnetic order is undecided, since the lowest states are too close to rank with confidence. DFT often gives a metal weak moments that the real one lacks, so this one's may not be real."]}, "run_times": {"this_property": ["r²SCAN single point with electric field gradients, 2 runs (14 atoms, spin-polarised): 1.8 min (280 k-points) and 3.0 min (600 k-points) on 16 vCPUs (AMD EPYC).", "r²SCAN single point (14 atoms, 288 k-points, spin-polarised): 79 s on 16 vCPUs (AMD EPYC).", "Together these used 97 vCPU-minutes."]}}